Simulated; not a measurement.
{"formula": "SrAg2O2", "space_group": "I4_1/amd", "property": "infrared spectrum", "method": {"name": "r²SCAN, from the harmonic vibrations at Γ and the Born charges", "program": "dft", "known_error": "In our tests of r²SCAN on 200 measured infrared and Raman lines of 41 crystals, half of the frequencies were within 1.6% and nine in ten within 7%, soft ones worst, but no intensity was compared with a measurement."}, "notes": ["Only a few kinds of bond are examined in naming a mode's motion, so it may also stretch others.", "The lines are at their harmonic, transverse frequencies. Stability away from Γ wasn't calculated. Intensities are areas, averaged over directions and for a mole of the formula as it's written. A relative one has the largest as 100, and is null where symmetry forbids the line. Brackets give the direction of the field that is absorbed. Only the main shares of the kinetic energy are given.", "The remaining notes are on the crystal's structure and ground state.", "r²SCAN puts Cu's and Ag's filled d levels too high, so such a compound's gap is typically 0.8 to 1.5 eV too narrow, and can close."], "caution": "Some of these results are doubtful; see the notes after them.", "structure": {"origin_choice": 2, "cell": {"a": 5.613, "c": 10.589}, "sites": [["Ag", "8c", 0, 0, 0], ["Sr", "4b", 0, 0.25, 0.375], ["O", "8e", 0, 0.25, 0.1464]], "relaxed_in": "r²SCAN", "starting_structure": "a calculated one, made by putting other elements into a structure from the Materials Project or the Crystallography Open Database and relaxing it with the learned potential PET-OMat"}, "values": {"infrared_active_lines": 8, "strongest_line_cm-1": 513, "its_intensity_km_per_mol": 771, "total_intensity_km_per_mol": 2116, "highest_polar_longitudinal_frequency_cm-1": 596, "lines": [{"frequency_cm-1": 33, "symmetry": "Eu (⊥ c)", "relative_intensity": 2, "raman_active": false, "kinetic_energy": "Ag 84%, Sr 16%"}, {"frequency_cm-1": 45, "symmetry": "Eg", "relative_intensity": null, "raman_active": true, "kinetic_energy": "O 53%, Sr 47%"}, {"frequency_cm-1": 75, "symmetry": "Eu (⊥ c)", "relative_intensity": 35, "raman_active": false, "kinetic_energy": "Ag 35%, Sr 34%, O 32%"}, {"frequency_cm-1": 82, "symmetry": "Eu (⊥ c)", "relative_intensity": 23, "raman_active": false, "kinetic_energy": "Ag 70%, O 17%"}, {"frequency_cm-1": 85, "symmetry": "B1u", "relative_intensity": null, "raman_active": false, "kinetic_energy": "Ag 100%"}, {"frequency_cm-1": 86, "symmetry": "A1u", "relative_intensity": null, "raman_active": false, "kinetic_energy": "Ag 100%"}, {"frequency_cm-1": 95, "symmetry": "B2u", "relative_intensity": null, "raman_active": false, "kinetic_energy": "Ag 97%"}, {"frequency_cm-1": 119, "symmetry": "A2u (∥ c)", "relative_intensity": 0, "raman_active": false, "kinetic_energy": "Ag 63%, Sr 35%"}, {"frequency_cm-1": 133, "symmetry": "Eg", "relative_intensity": null, "raman_active": true, "kinetic_energy": "Sr 53%, O 47%"}, {"frequency_cm-1": 159, "symmetry": "Eu (⊥ c)", "relative_intensity": 18, "raman_active": false, "kinetic_energy": "O 63%, Ag 27%"}, {"frequency_cm-1": 177, "symmetry": "B2u", "relative_intensity": null, "raman_active": false, "kinetic_energy": "Ag 90%"}, {"frequency_cm-1": 180, "symmetry": "B1g", "relative_intensity": null, "raman_active": true, "kinetic_energy": "Sr 99%"}, {"frequency_cm-1": 199, "symmetry": "A2u (∥ c)", "relative_intensity": 13, "raman_active": false, "kinetic_energy": "Ag 57%, Sr 38%"}, {"frequency_cm-1": 356, "symmetry": "Eg", "relative_intensity": null, "raman_active": true, "kinetic_energy": "O 100%", "motion": "stretches Ag–O"}, {"frequency_cm-1": 433, "symmetry": "Eu (⊥ c)", "relative_intensity": 83, "raman_active": false, "kinetic_energy": "O 80%, Ag 20%", "motion": "stretches Ag–O"}, {"frequency_cm-1": 486, "symmetry": "B1g", "relative_intensity": null, "raman_active": true, "kinetic_energy": "O 99%", "motion": "stretches Ag–O"}, {"frequency_cm-1": 488, "symmetry": "A1g", "relative_intensity": null, "raman_active": true, "kinetic_energy": "O 100%", "motion": "stretches Ag–O"}, {"frequency_cm-1": 513, "symmetry": "A2u (∥ c)", "relative_intensity": 100, "raman_active": false, "kinetic_energy": "O 83%, Ag 15%", "motion": "stretches Ag–O"}, {"frequency_cm-1": 538, "symmetry": "B2u", "relative_intensity": null, "raman_active": false, "kinetic_energy": "O 87%", "motion": "stretches Ag–O"}]}, "ground_state": {"method": "r²SCAN", "program": "dft", "energy_above_hull_meV_per_atom": 49, "magnetic_order": "none"}, "notes_on_the_results": {"notes": ["By symmetry, the optical modes are A1g + 2B1g + 3Eg, seen in Raman spectra alone; 3A2u + 5Eu, seen in infrared spectra alone; and A1u + B1u + 3B2u, seen in neither.", "The second strongest line, at 433 cm⁻¹, is 83% as strong as the strongest, so a small error could make them change places.", "The Born charges, as means over directions and each element's atoms, are 0.82 for Ag, 2.75 for Sr and −2.20 for O. A line's dipole needn't follow from the mean Born charges, since their principal values run from 0.32 to 1.62 for Ag and from −2.49 to −1.73 for O.", "The remaining notes are on the crystal's structure and ground state.", "The crystal's relaxation began in space group C2/c with 10 atoms in the primitive cell, and ended within 0.03 Å of the higher symmetry of space group I4_1/amd."]}, "run_times": {"this_property": ["r²SCAN DFPT Γ-point phonons, permittivity and Born charges with their ground state (10 atoms, 100 k-points, further k-points of its own for the field's response): 53 s on 16 vCPUs (Intel Xeon).", "r²SCAN DFPT Γ-point phonons with their ground state (10 atoms, 392 k-points): 68 s on 16 vCPUs (AMD EPYC).", "Together these used 32 vCPU-minutes."]}}